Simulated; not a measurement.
{"material": "amorphous Si₆₄Al₂₁B₁₅ oxynitride with 47% N", "family": "silicate glasses and oxynitrides", "design": {"base": "Si", "second": "B", "second_percent": 15, "third": "Al", "third_percent": 21, "fourth": null, "fourth_percent": 0, "nitrogen": 47}, "nominal_atomic_percent": {"Al": 8.49, "B": 6.06, "N": 28.0, "O": 31.57, "Si": 25.87}, "method": "One cell of this glass, which learned potentials quenched from the melt and DFT then relaxed. One cell's values scatter about the glass's. Springs kept the hot anions from pairing. So fast a quench leaves more disorder than a real glass has, and the composition may really crystallise or unmix. VASP then calculated the cells in r²SCAN+rVV10 at one k-point, without spin. A cell counts as relaxed if no force is over 0.15 eV/Å. A learned potential proposes how the ions follow a strain or a field, and directions in which it slides are pinned. That can leave one cell's modulus a fifth too high. The moduli are Voigt's averages, an upper bound. Neighbours are counted within 1.32 times the cation's usual distance to its three nearest anions, and their means are over the cations. The mean bond length averages each kind of bond's median. The formation energy is from the elements' crystals and molecules, whose runs had their own cutoff and k-meshes, with no correction. The electrons' responses are plain r²SCAN's. The spectrum is of independent electrons on a finer mesh, with the empty bands raised by HSE06's shift. Tauc's line is fitted where α is 30,000 to 200,000 per cm, and no gap is given where it ends well below the cells' lowest transitions. The index is at 633 nm, from ε∞ in a finite field, with that spectrum's dispersion.", "check_against_measurements": {"summary": "Against measurements on dense films and bulk glasses of oxides and oxynitrides, this method's mean error, and its root-mean-square error in a change, were: density 1% low and 5% (45 cases); Young's modulus 18% low and 21% (29 cases); index 1% high and 3% (34 cases); dielectric constant κ 3% low and 37% (76 cases); Tauc gap 13% low and 23% (31 cases, and 1 with no value). Over amorphous materials of all sorts, they were 1% high and 2% for 50 bond lengths, and 1% high and 13% for 53 coordination numbers. No formation energy or thermal conductivity was compared.", "properties": {"density": {"bar": "met", "least_change_taken_as_resolved": "12%"}, "Young's modulus": {"bar": "missed, with an error in a change of 21% (23% among films), against a bar of 11% and 64% for predicting no change", "least_change_taken_as_resolved": "26%"}, "refractive index": {"bar": "missed, with an error in a change of 4.1% among films, against a bar of 3.5% and 19% for predicting no change", "least_change_taken_as_resolved": "7%"}, "dielectric constant κ": {"bar": "missed, with an error in a change of 37% (45% among films), against a bar of 15% and 90% for predicting no change", "least_change_taken_as_resolved": "57%"}, "Tauc gap": {"bar": "missed, with an error in a change of 23%, against a bar of 9% and 39% for predicting no change", "least_change_taken_as_resolved": "26%"}, "mean bond length": {"bar": "missed, with an error in a change of 2.7% among films, against a bar of 2% and 22% for predicting no change", "least_change_taken_as_resolved": "4%"}, "mean coordination number": {"bar": "missed, with an error in a change of 13% (15% among films), against a bar of 10% and 69% for predicting no change", "least_change_taken_as_resolved": "17%"}}}, "caution": "Some of these results are doubtful; see the notes after them.", "atoms_in_the_cell": {"Al": 9, "B": 6, "N": 29, "O": 33, "Si": 27}, "density_g_per_cm3": 2.582, "youngs_modulus_gpa": 125.984, "mean_coordination": 3.857, "mean_bond_length_angstrom": 1.691, "formation_energy_ev_per_atom": -1.949, "static_dielectric_constant": 5.948, "refractive_index": 1.737, "tauc_gap_ev": 4.922, "bulk_modulus_gpa": 83.115, "shear_modulus_gpa": 50.5, "electronic_dielectric_constant": 2.952, "hse06_gap_between_levels_at_gamma_ev": 4.064, "failures": [], "structure_from_the_learned_potential": {"cubic_cell_side_angstrom": 10.897, "positions_angstrom": {"Al": [[7.941, 10.421, 5.753], [1.995, 7.589, 4.915], [0.222, 5.018, 1.382], [6.502, 7.815, 6.754], [10.642, 3.783, 9.404], [4.811, 6.17, 5.099], [3.408, 7.272, 10.211], [1.693, 9.194, 8.738], [7.083, 1.39, 0.835]], "B": [[7.379, 9.244, 8.458], [4.627, 4.383, 10.12], [5.778, 1.109, 9.949], [7.863, 8.127, 4.225], [8.103, 6.339, 6.331], [2.514, 10.489, 1.336]], "N": [[5.238, 1.068, 0.401], [7.781, 7.345, 5.425], [0.045, 9.224, 7.797], [0.845, 4.969, 10.503], [8.429, 9.394, 9.392], [7.202, 6.266, 7.466], [7.356, 2.585, 2.19], [4.332, 8.829, 10.538], [2.458, 1.041, 1.331], [7.579, 9.526, 4.186], [5.896, 4.332, 9.382], [2.112, 5.287, 1.792], [4.449, 2.121, 6.969], [1.057, 10.702, 3.55], [8.499, 4.677, 3.724], [4.452, 2.579, 2.655], [6.176, 2.936, 4.865], [0.41, 5.061, 8.027], [1.792, 7.516, 9.458], [3.77, 5.564, 10.138], [8.049, 7.402, 2.973], [5.266, 0.298, 8.851], [7.21, 3.485, 7.454], [7.047, 0.893, 6.538], [3.709, 3.397, 0.017], [7.093, 1.749, 9.91], [7.797, 10.636, 1.296], [2.595, 9.234, 5.412], [4.794, 7.656, 6.148]], "O": [[6.122, 0.574, 3.257], [9.645, 10.656, 5.815], [3.484, 9.223, 8.057], [8.888, 3.777, 9.548], [7.464, 5.195, 1.605], [1.525, 10.747, 9.504], [10.299, 0.874, 8.203], [1.663, 7.879, 3.126], [9.258, 5.468, 6.192], [10.219, 8.855, 2.913], [3.228, 6.456, 4.173], [3.812, 7.359, 1.597], [7.655, 9.217, 7.118], [1.396, 9.667, 1.172], [9.904, 3.76, 1.58], [3.592, 9.951, 1.957], [10.388, 6.473, 1.858], [5.078, 4.882, 6.497], [10.093, 7.079, 9.275], [1.674, 2.795, 3.17], [6.083, 8.713, 8.61], [0.108, 4.262, 5.254], [3.532, 3.789, 4.953], [10.076, 0.038, 10.727], [2.901, 1.117, 4.32], [8.889, 2.716, 5.511], [0.871, 6.743, 5.874], [4.914, 10.362, 6.308], [5.907, 8.977, 2.118], [0.471, 2.313, 9.976], [5.897, 5.868, 3.796], [9.281, 8.46, 0.635], [1.205, 0.392, 6.348]], "Si": [[9.801, 8.563, 8.793], [8.819, 9.947, 0.169], [10.674, 10.771, 6.997], [0.194, 0.782, 9.652], [0.136, 5.427, 6.43], [7.37, 2.473, 6.101], [2.57, 4.723, 0.179], [8.393, 3.917, 2.148], [3.221, 2.763, 3.787], [0.686, 6.238, 9.273], [3.974, 9.073, 6.38], [2.746, 6.604, 2.57], [7.4, 3.224, 9.183], [6.086, 2.228, 3.287], [4.811, 3.279, 5.911], [4.554, 8.833, 1.319], [1.721, 1.202, 2.839], [1.971, 10.769, 5.041], [4.774, 9.621, 9.135], [7.36, 5.862, 3.114], [6.925, 10.142, 2.725], [0.814, 9.274, 2.64], [9.419, 7.699, 2.056], [9.375, 4.172, 5.022], [4.006, 2.021, 1.012], [6.283, 4.888, 7.764], [5.426, 0.806, 7.153]]}}, "structure_relaxed_by_dft": {"cubic_cell_side_angstrom": 10.875, "positions_angstrom": {"Al": [[7.941, 10.399, 5.747], [1.994, 7.575, 4.911], [0.225, 4.998, 1.396], [6.481, 7.8, 6.746], [10.637, 3.771, 9.397], [4.799, 6.145, 5.068], [3.39, 7.265, 10.278], [1.689, 9.163, 8.735], [7.067, 1.38, 0.837]], "B": [[7.359, 9.235, 8.439], [4.618, 4.376, 10.096], [5.763, 1.102, 9.922], [7.844, 8.105, 4.214], [8.084, 6.328, 6.319], [2.494, 10.479, 1.301]], "N": [[5.228, 1.062, 0.397], [7.746, 7.316, 5.404], [0.051, 9.211, 7.778], [0.844, 4.957, 10.495], [8.402, 9.365, 9.376], [7.199, 6.264, 7.469], [7.357, 2.555, 2.202], [4.32, 8.84, 10.516], [2.433, 1.051, 1.299], [7.564, 9.509, 4.182], [5.892, 4.31, 9.364], [2.113, 5.258, 1.79], [4.434, 2.133, 6.975], [1.047, 10.697, 3.544], [8.489, 4.673, 3.714], [4.441, 2.58, 2.645], [6.164, 2.928, 4.867], [0.429, 5.03, 8.023], [1.784, 7.502, 9.483], [3.771, 5.561, 10.122], [8.024, 7.388, 2.952], [5.254, 0.299, 8.826], [7.227, 3.485, 7.442], [7.04, 0.889, 6.537], [3.701, 3.381, 0.011], [7.086, 1.733, 9.888], [7.764, 10.599, 1.292], [2.582, 9.23, 5.384], [4.776, 7.639, 6.11]], "O": [[6.086, 0.569, 3.247], [9.642, 10.648, 5.801], [3.464, 9.2, 8.03], [8.887, 3.764, 9.556], [7.464, 5.16, 1.584], [1.537, 10.72, 9.498], [10.287, 0.887, 8.199], [1.647, 7.863, 3.117], [9.25, 5.452, 6.183], [10.18, 8.842, 2.925], [3.225, 6.451, 4.148], [3.752, 7.361, 1.539], [7.664, 9.186, 7.098], [1.372, 9.648, 1.167], [9.905, 3.721, 1.599], [3.563, 9.945, 1.96], [10.379, 6.457, 1.869], [5.092, 4.881, 6.488], [10.066, 7.05, 9.23], [1.669, 2.801, 3.148], [6.053, 8.699, 8.562], [0.12, 4.241, 5.245], [3.531, 3.8, 4.945], [10.052, 0.046, 10.712], [2.901, 1.137, 4.324], [8.886, 2.694, 5.479], [0.879, 6.718, 5.87], [4.899, 10.35, 6.286], [5.874, 8.943, 2.145], [0.494, 2.312, 9.985], [5.87, 5.84, 3.754], [9.295, 8.446, 0.625], [1.215, 0.432, 6.338]], "Si": [[9.768, 8.534, 8.747], [8.797, 9.925, 0.164], [10.67, 10.766, 6.989], [0.208, 0.785, 9.651], [0.146, 5.401, 6.43], [7.373, 2.465, 6.092], [2.569, 4.704, 0.17], [8.389, 3.886, 2.15], [3.213, 2.768, 3.778], [0.687, 6.225, 9.263], [3.96, 9.061, 6.352], [2.719, 6.591, 2.556], [7.402, 3.21, 9.175], [6.068, 2.224, 3.285], [4.802, 3.285, 5.91], [4.536, 8.847, 1.315], [1.7, 1.208, 2.805], [1.967, 10.772, 5.028], [4.75, 9.606, 9.103], [7.343, 5.845, 3.089], [6.904, 10.117, 2.729], [0.794, 9.264, 2.636], [9.402, 7.683, 2.048], [9.364, 4.162, 5.01], [3.996, 2.012, 1.008], [6.293, 4.881, 7.764], [5.41, 0.814, 7.131]]}}, "notes_on_the_results": {"known_limit": "Over the 6 cells of amorphous Si₆₄Al₂₁B₁₅ oxynitride with 47% N, 6 of the 37 B atoms have only two neighbours. The learned potential's fast quench often leaves such atoms, so boron's coordination here, and the properties that depend on it, needn't be a real glass's."}, "run_times": ["melt and quench on the learned potential PET-MAD-S 1.6 (with VASP's single points, to correct its pressure), 6 runs (99 to 104 atoms): 2,758 to 9,172 s each on 4 vCPUs (AMD EPYC, Intel Xeon).", "r²SCAN+rVV10 relaxation in VASP, 6 runs (99 to 104 atoms): 303 to 426 s each on 16 vCPUs (AMD EPYC).", "r²SCAN response to a field in VASP, 4 runs (99 to 104 atoms): 554 to 1,189 s each on 16 vCPUs (AMD EPYC, Intel Xeon).", "r²SCAN+rVV10 force constants in VASP, 4 runs (99 to 104 atoms): 430 to 981 s each on 16 vCPUs (AMD EPYC, Intel Xeon).", "r²SCAN+rVV10 elastic constants in VASP, 6 runs (99 to 104 atoms): 610 to 1,594 s each on 16 vCPUs (AMD EPYC, Intel Xeon).", "HSE06 levels in VASP, 4 runs (99 to 104 atoms): 75 to 137 s each on 16 vCPUs (AMD EPYC, Intel Xeon).", "r²SCAN optical spectrum in VASP, 4 runs (99 to 104 atoms): 445 to 657 s each on 16 vCPUs (AMD EPYC).", "r²SCAN response to a field in VASP (again, by damped steps, as the Born charges had missed their sum rule) (104 atoms): 1,500 s on 16 vCPUs (AMD EPYC)."]}